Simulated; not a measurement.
{"formula": "LaZn3As3", "space_group": "Pnma", "property": "relaxed structure and formation energy", "method": {"name": "r²SCAN", "program": "dft", "known_error": "On compounds other than oxides and halides in our tests, it missed measured formation enthalpies by 0.06 eV per atom and volumes by 1.6% on average. Its competing phases and elements may have used any of our builds. Put on one zero, their energies agreed within 0.13 meV per atom in nine of ten, but about one magnetic run in fifty ended in another state."}, "notes": ["A learned potential took the relaxation's first steps, and DFT finished it. No distortion of lower symmetry was looked for, except any that an order of spins or orbitals brings, so the crystal may be unstable against one.", "The hull is built from a list of measured and predicted phases of these elements, in the same method. Most of those were relaxed by a learned potential and then loosely by DFT, which in a few left the potential's cell as it was.", "A label such as Zn1 counts that element's sites, in the structure's order.", "The formation energy is relative to double hcp La, hcp Zn and black As (not its usual form)."], "caution": "Some of these results are doubtful; see the notes after them.", "structure": {"cell": {"a": 12.613, "b": 4.1, "c": 11.563}, "sites": [["La", "4c", 0.1622, 0.25, 0.0602], ["Zn", "4c", 0.0511, 0.25, 0.7655], ["Zn", "4c", 0.2211, 0.25, 0.3485], ["Zn", "4c", 0.4339, 0.25, 0.9643], ["As", "4c", 0.138, 0.25, 0.5664], ["As", "4c", 0.3543, 0.25, 0.7634], ["As", "4c", 0.4139, 0.25, 0.382]], "relaxed_in": "r²SCAN", "before_relaxation": {"source": "a measured one from the Crystallography Open Database", "space_group": "Pnma", "cell": {"a": 12.594, "b": 4.105, "c": 11.597}, "sites": [["La", "4c", 0.1626, 0.25, 0.0589], ["Zn", "4c", 0.0526, 0.25, 0.7646], ["Zn", "4c", 0.2233, 0.25, 0.3458], ["Zn", "4c", 0.4328, 0.25, 0.9614], ["As", "4c", 0.1395, 0.25, 0.5656], ["As", "4c", 0.3531, 0.25, 0.7608], ["As", "4c", 0.4164, 0.25, 0.3837]]}}, "values": {"formation_energy_eV_per_atom": -0.719, "energy_above_hull_meV_per_atom": 0, "cohesive_energy_eV_per_atom": 3.14, "band_gap_eV": 0.36, "gap_is_direct": false, "least_direct_gap_eV": 0.5, "density_g_per_cm3": 6.22, "volume_Å3_per_atom": 21.36, "magnetic_order": "none", "dimensions_of_bonding": 3, "is_polar": false, "nearest_neighbours_Å": {"Zn–As": 2.46, "La–As": 3.06}, "neighbours": {"La": "7 As at 3.06 to 3.25 Å and 5 Zn at 3.42 to 3.69 Å", "Zn1": "4 As (2 at 2.49, 1 at 2.50 and 1 at 2.55 Å) and 1 Zn at 3.04 Å [ZnAs₄ tetrahedron, angles 104 to 114°]", "Zn2": "4 As (3 at 2.46 and 1 at 2.73 Å), 2 Zn at 3.13 Å and 3 La (1 at 3.42 and 2 at 3.52 Å) [ZnAs₄ tetrahedron, uneven bonds, angles 103 to 116°]", "Zn3": "4 As (3 at 2.53 and 1 at 2.60 Å), 5 Zn (2 at 2.77, 1 at 3.04 and 2 at 3.13 Å) and 1 La at 3.60 Å [ZnAs₄ tetrahedron, angles 106 to 115°]", "As1": "5 Zn at 2.53 to 2.73 Å and 2 La at 3.25 Å", "As2": "4 Zn (2 at 2.46, 1 at 2.50 and 1 at 2.53 Å) and 2 La at 3.13 Å", "As3": "3 Zn (1 at 2.46 and 2 at 2.49 Å) and 3 La (2 at 3.06 and 1 at 3.20 Å)"}, "lowest_mixture_of_other_formulas": [{"formula": "Zn3As2", "space_group": "I4_1/acd", "share_of_atoms": 0.714, "formation_energy_eV_per_atom": -0.221, "structure_is_from": "the Materials Project"}, {"formula": "LaAs", "space_group": "Fm-3m", "share_of_atoms": 0.286, "formation_energy_eV_per_atom": -1.838, "structure_is_from": "the Materials Project"}], "energy_above_that_mixture_meV_per_atom": -37}, "measured": ["Measured at an unlisted temperature: a = 12.594 Å, b = 4.105 Å and c = 11.597 Å (Stoyko and Mar, Inorganic Chemistry, 2011; COD 4326722). The relaxed volume is 0.3% smaller. In the measured cell, the relaxed fractional coordinates put every atom within 0.05 Å of its measured place.", "Measured: volume 21.41 Å³/atom (296 K, diffraction)."], "notes_on_the_results": {"notes": ["With a gap as narrow as this crystal's, r²SCAN can put the wrong valley lowest, as it does in Ge.", "Through its 7 As, La shares faces with 2 La, edges with 2 La and 7 Zn, and corners with 13 Zn. Through its 4 As, Zn1 shares edges with 3 La and 1 Zn, and corners with 4 La and 9 Zn (Zn–As–Zn 95 to 177°). Through its 4 As, Zn2 shares edges with 3 La and 2 Zn, and corners with 3 La and 8 Zn (Zn–As–Zn 95 to 177°). Through its 4 As, Zn3 shares edges with 1 La and 5 Zn, and corners with 6 La and 5 Zn (Zn–As–Zn 105 to 108°).", "Another structure of this formula, one built by analogy with a form of PuZn₃As₃, in space group R-3, lies 3 meV per atom below the crystal, which counts as a tie, and its volume is about 6% larger.", "The relaxed crystal is itself among the listed phases, one from the Materials Project, and the Materials Project or the COD lists a sample in its space group.", "No moments survive from a start with parallel spins.", "The band gap is indirect, from Γ to a point near k = (0.44, 0, 0). At their nearest, the two edges' k-points lie 0.22 Å⁻¹ apart. The least direct gap lies at Γ. Here k is in the reciprocal axes of the conventional cell.", "In r²SCAN, a gap as narrow as this crystal's is often half the real one, or less."]}, "run_times": {"relaxation_and_ground_state": ["The learned potential PET-MAD, first guess at the structure, which DFT may not use (28 atoms): 14 s on 4 vCPUs (Intel Xeon).", "r²SCAN single point, 3 runs (28 atoms, 20 k-points): from 19 s (light settings) to 51 s (spin-polarised) on 4 vCPUs (AMD EPYC), summing to 1.8 min.", "r²SCAN single point, 2 runs (28 atoms): 16 s (84 k-points) and 28 s (96 k-points) on 16 vCPUs (AMD EPYC).", "r²SCAN relaxation (28 atoms, 32 k-points, 6 steps): 28 s on 16 vCPUs (AMD EPYC).", "r²SCAN single point with band energies, 3 runs (28 atoms, 40 k-points): from 14 s (bands at 7 k-points) to 26 s (bands at 78 k-points) on 16 vCPUs (AMD EPYC), summing to 57 s.", "Together these used 42 vCPU-minutes."]}}